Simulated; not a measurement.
{"formula": "PaReAl2", "space_group": "P2_1/m", "property": "relaxed structure and formation energy", "method": {"name": "r²SCAN", "program": "dft", "known_error": "On compounds of Pa to Cm in our tests, with or without rVV10, it missed over 50 measured formation enthalpies by 0.07 to 0.08 eV per atom and 147 volumes by 2.2% on average. Its competing phases and elements may have used any of our builds. Put on one zero, their energies agreed within 0.13 meV per atom in nine of ten, but about one magnetic run in fifty ended in another state."}, "notes": ["The values with spin–orbit coupling rest on a further run, with no atom moved. All the others leave it out. With Pa to Cm we haven't tested the coupling's effect on the formation energy against measurement, and it can differ much between functionals and between programs.", "The hull is built from a list of measured and predicted phases of these elements, in the same method. Most of those were relaxed by a learned potential and then loosely by DFT, which in a few left the potential's cell as it was.", "In our tests the cohesive energies of 22 transition metals missed by 0.4 eV per atom on average, and a compound carries its elements' errors in proportion.", "In our tests the cohesive energies of Th to Cm missed by up to 1 eV per atom.", "The states at the Fermi level are averaged over about 0.1 eV.", "Our list of phases has no other structure of this formula, so none was compared.", "Few compounds of Pa have been made, so a missing competing phase is likelier than usual.", "Protactinium has no stable isotope, so this crystal is radioactive.", "DFT can miss strong correlation in the 5f bands of protactinium, so the real states at the Fermi level may be quite different."], "structure": {"cell": {"a": 4.453, "b": 6.977, "c": 5.067, "beta": 107.89}, "sites": [["Pa", "2e", 0.0333, 0.25, 0.1514], ["Re", "2e", 0.863, 0.25, 0.61], ["Al", "4f", 0.401, 0.0561, 0.7195]], "relaxed_in": "r²SCAN", "before_relaxation": {"source": "a calculated one from the Open Quantum Materials Database", "space_group": "P2_1/m", "cell": {"a": 4.466, "b": 6.982, "c": 5.11, "beta": 108.07}, "sites": [["Pa", "2e", 0.0362, 0.25, 0.1516], ["Re", "2e", 0.8636, 0.25, 0.6101], ["Al", "4f", 0.4015, 0.0555, 0.7214]]}}, "values": {"formation_energy_eV_per_atom": -0.352, "energy_above_hull_meV_per_atom": 6, "cohesive_energy_eV_per_atom": 5.63, "band_gap_eV": 0.0, "states_at_fermi_level_per_eV_per_atom": 0.61, "unenhanced_sommerfeld_coefficient_mJ_per_K2_per_mol_of_atoms": 1.43, "density_g_per_cm3": 10.45, "volume_Å3_per_atom": 18.73, "magnetic_order": "none", "formation_energy_with_spin_orbit_eV_per_atom": -0.339, "band_gap_with_spin_orbit_eV": 0.0, "states_at_fermi_level_with_spin_orbit_per_eV_per_atom": 0.62, "dimensions_of_bonding": 3, "is_polar": false, "nearest_neighbours_Å": {"Pa–Re": 2.61, "Re–Al": 2.66}, "neighbours": {"Pa": "2 Re at 2.61 and 2.66 Å (148° apart), 10 Al at 3.08 to 3.39 Å and 2 Pa at 3.79 Å [3 more Re at 3.67 to 3.71 Å]", "Re": "2 Pa at 2.61 and 2.66 Å and 6 Al (4 at 2.66 and 2 at 2.74 Å)", "Al": "3 Re (2 at 2.66 and 1 at 2.74 Å), 3 Al (1 at 2.71, 1 at 2.75 and 1 at 2.82 Å) and 5 Pa at 3.08 to 3.39 Å"}, "shortest_distances_of_other_pairs_Å": {"Re–Re": 3.97}, "lowest_mixture_of_other_formulas": [{"formula": "Pa2ReAl3", "space_group": "P6_3/mmc", "share_of_atoms": 0.75, "formation_energy_eV_per_atom": -0.357, "structure_is_by_analogy": true}, {"formula": "ReAl", "space_group": "P4/nmm", "share_of_atoms": 0.25, "formation_energy_eV_per_atom": -0.359, "structure_is_from": "the Materials Project"}], "energy_above_that_mixture_meV_per_atom": 6}, "notes_on_the_results": {"notes": ["DFT reaches this structure both by itself and after a learned potential has taken the relaxation's first steps. No distortion of lower symmetry was looked for, except any that an order of spins or orbitals brings, so the crystal may be unstable against one.", "The formation energy is relative to tetragonal Pa, hcp Re and fcc Al.", "No lower state came from starting with parallel or opposed spins."]}, "run_times": {"relaxation_and_ground_state": ["The learned potential PET-MAD, first guess at the structure, which DFT may not use (8 atoms): 9 s on 4 vCPUs (AMD EPYC).", "r²SCAN single point, 9 runs (8 atoms): from 14 s (210 k-points, light settings) to 37 s (210 k-points, spin-polarised, light settings) on 4 vCPUs (Intel Xeon), summing to 3.2 min.", "r²SCAN single point, 5 runs: from 9 s (8 atoms, 600 k-points) to 24 s (16 atoms, 120 k-points, spin-polarised, light settings) on 16 vCPUs, summing to 92 s.", "r²SCAN relaxation, 2 runs (8 atoms, 252 k-points): 12 s (9 steps) and 12 s (2 steps) on 16 vCPUs (Intel Xeon).", "r²SCAN relaxation (8 atoms, 108 k-points, 6 steps): 22 s on 4 vCPUs (Intel Xeon).", "r²SCAN single point with band energies (8 atoms, 320 k-points, bands at 438 k-points): 17 s on 16 vCPUs (Intel Xeon).", "r²SCAN single point with density of states (8 atoms, 126 k-points, 1,008-point k-mesh for the density of states): 8 s on 16 vCPUs (Intel Xeon).", "r²SCAN+SOC single point with density of states (8 atoms, 126 k-points, 1,008-point k-mesh for the density of states): 64 s on 16 vCPUs (Intel Xeon).", "Together these used 70 vCPU-minutes."]}}